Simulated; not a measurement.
{"formula": "MnPd4Al3", "space_group": "R-3m", "property": "Bader charges", "method": {"name": "r²SCAN, with Bader's analysis of the density", "program": "our DFT code", "known_error": "In our tests on over 100 crystals, our DFT code's and VASP's mean charges of an element differed by 0.01 e in the median, and by about 0.3 e at most, in perchlorates, where our DFT code's match a calculation with all the electrons."}, "notes": ["Sites are numbered by element in the order of the structure's list, and are given only where an element's atoms differ by 0.05 e or more.", "A Bader charge is not an oxidation state: in a salt it's usually smaller, and in an alloy it also counts how the atoms share the space.", "Our own script averages the atoms' charges, and gives any maximum of the density on a bond between two like atoms of a non-metal or metalloid to those atoms.", "Electrons between the atoms, as in an electride, count as an atom's unless the density has a maximum there.", "The remaining notes are on the crystal's structure and ground state.", "r²SCAN can give a metal moments that are too large, or that the real one lacks, and can choose the wrong order."], "values": {"mean_charges_e": {"Mn": 0.86, "Pd": -1.54, "Al": 1.77}, "charges_of_unlike_sites_e": {"Pd1": -1.57, "Pd2": -1.51, "Al1": 1.86, "Al2": 1.73}, "mean_basin_volumes_Å3": {"Mn": 11.0, "Pd": 20.9, "Al": 6.9}}, "structure": {"cell": {"a": 4.334, "c": 21.242}, "sites": [["Mn", "3a", 0, 0, 0], ["Pd", "6c", 0, 0, 0.1278], ["Pd", "6c", 0, 0, 0.3782], ["Al", "3b", 0, 0, 0.5], ["Al", "6c", 0, 0, 0.2516]], "relaxed_in": "r²SCAN", "starting_structure": "a calculated one from the Alexandria database"}, "ground_state": {"method": "r²SCAN", "program": "our DFT code", "energy_above_hull_meV_per_atom": 19, "magnetic_order": "ferromagnetic"}, "run_times": {"this_property": ["Our DFT code, r²SCAN single point with Bader charges (8 atoms, 864 k-points, spin-polarised): 23 s on 16 vCPUs (AMD EPYC)."]}}